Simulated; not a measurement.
{"series": "Exchange of hydroxide, oxide or water for L, with a charge of 0, to give Nb(V) with 2 × L, at a net charge of 0", "what_changes": "the ligand L", "about": "These values are gathered from the members' own records, and the series may have further members that aren't given here. A pair of members is compared in the methods that have both. The methods disagree on it if two put it in opposite orders, each by more than any stated margin, and it's otherwise too close to tell if one is within that margin. Signs are counted likewise. A percentage is null where the mean size is within the margin. Agreement between methods doesn't show that they're right.", "quantities": [{"quantity": "log₁₀ K of exchange, with 12 outer waters", "methods_and_checks": ["Single points in def2-TZVPD and SMD water, with any CCSD(T) in a local approximation (DLPNO) and near its basis limit, on B3LYP-D4's structures and vibrations of the lowest forms that a learned potential proposed, at 25 °C. Any CCSD(T) has ωB97M-V's outer waters. All methods share their arrangements, which scatter by about 6 kJ/mol a solute, so small differences between members may be chance. We found too few measured constants of this sort to check it. As a rough guide, this is the check of our binding constants. Against 553 binding constants that were measured, or follow from measured constants, ωB97M-V's values with 12 outer waters were 2.5 powers of ten off on average (50% of their mean size), with a mean error of +1.8.", {"for": ["acetate, as C₂H₄O₂", "fluoride, as HF", "glycinate, as C₂H₅NO₂", "oxalate, as C₂H₂O₄", "peroxide, as H₂O₂"], "about": "The local approximation can err more for a metal's oxo ions than for other species. On seven such reactions it was within 0.04 eV of canonical CCSD(T) for four, and off by 1.0, 2.2 and 2.3 powers of ten for the rest, the last being for HMnO₄'s pKa with no outer waters, which it puts at −2.0 against the canonical −4.3 (about 50% off)."}], "members": [{"member": "acetate, as C₂H₄O₂", "note": "[NbO(C₂H₃O₂)(OH)₂(H₂O)₂] + C₂H₄O₂ ⇌ [NbO(C₂H₃O₂)(C₂H₄O₂)(OH)₂(H₂O)] + H₂O.", "ωB97M-V": -0.6, "PBE0-D3(BJ)": -2.0, "r²SCAN-D4": -2.1, "CCSD(T)": -1.2}, {"member": "catecholate, as C₆H₆O₂", "note": "[NbO(C₆H₅O₂)(OH)₂(H₂O)] + C₆H₆O₂ ⇌ [Nb(C₆H₄O₂)(C₆H₅O₂)(OH)₂(H₂O)] + H₂O.", "ωB97M-V": 1.1, "PBE0-D3(BJ)": 2.6, "r²SCAN-D4": 2.7}, {"member": "fluoride, as HF", "note": "[NbOF(OH)₂(H₂O)₂] + HF ⇌ [NbOF₂(OH)(H₂O)₂] + H₂O.", "ωB97M-V": 4.7, "PBE0-D3(BJ)": 2.9, "r²SCAN-D4": 2.8, "CCSD(T)": 4.6}, {"member": "glycinate, as C₂H₅NO₂", "note": "[NbO(C₂H₄NO₂)(OH)₂(H₂O)] + C₂H₅NO₂ ⇌ [NbO(C₂H₄NO₂)(C₂H₅NO₂)(OH)₂] + H₂O.", "ωB97M-V": 2.3, "PBE0-D3(BJ)": 0.5, "r²SCAN-D4": 1.3, "CCSD(T)": 2.8}, {"member": "malonate, as C₃H₄O₄", "note": "[NbO(C₃H₂O₄)(OH)(H₂O)₂] + C₃H₄O₄ ⇌ [NbO(C₃H₂O₄)(C₃H₃O₄)(H₂O)₂] + H₂O.", "ωB97M-V": 0.7, "PBE0-D3(BJ)": -1.3, "r²SCAN-D4": -0.7}, {"member": "oxalate, as C₂H₂O₄", "note": "[NbO(C₂O₄)(OH)(H₂O)₂] + C₂H₂O₄ ⇌ [NbO(C₂HO₄)(C₂O₄)(H₂O)₂] + H₂O.", "ωB97M-V": 0.1, "PBE0-D3(BJ)": -0.6, "r²SCAN-D4": -0.4, "CCSD(T)": 0.6}, {"member": "peroxide, as H₂O₂", "note": "[NbO(O₂)(OH)(H₂O)₃] + H₂O₂ ⇌ [Nb(O₂)₂(OH)(H₂O)₃] + H₂O.", "ωB97M-V": 5.2, "PBE0-D3(BJ)": 4.8, "r²SCAN-D4": 6.3, "CCSD(T)": 4.8}, {"member": "phosphate, as H₃PO₄", "note": "[NbO(H₂PO₄)(OH)₂(H₂O)₂] + H₃PO₄ ⇌ [NbO(H₂PO₄)₂(OH)(H₂O)₂] + H₂O.", "ωB97M-V": 3.2, "PBE0-D3(BJ)": 3.8, "r²SCAN-D4": 2.3}, {"member": "silicate, as H₄SiO₄", "note": "[NbO(H₃SiO₄)(OH)₂(H₂O)₂] + H₄SiO₄ ⇌ [NbO(H₃SiO₄)₂(OH)(H₂O)₂] + H₂O.", "ωB97M-V": 3.4, "PBE0-D3(BJ)": 3.4, "r²SCAN-D4": 2.3}], "agreement": {"margin": 0.5, "all methods": {"on_each_member's_sign": {"agree": 6, "disagree": 2, "too_close_to_tell": 1}, "on_each_pair's_order": {"agree": 26, "disagree": 3, "too_close_to_tell": 7}}, "PBE0-D3(BJ) against ωB97M-V": {"on_each_member's_sign": {"agree": 6, "disagree": 1, "too_close_to_tell": 2}, "on_each_pair's_order": {"agree": 28, "disagree": 3, "too_close_to_tell": 5}, "mean_difference": -0.667, "mean_absolute_difference_as_percent_of_the_mean_size": 47.9, "mean_absolute_difference_in_changes_between_members_as_percent_of_their_mean_size": 58.0}, "r²SCAN-D4 against ωB97M-V": {"on_each_member's_sign": {"agree": 7, "disagree": 1, "too_close_to_tell": 1}, "on_each_pair's_order": {"agree": 26, "disagree": 1, "too_close_to_tell": 9}, "mean_difference": -0.622, "mean_absolute_difference_as_percent_of_the_mean_size": 51.6, "mean_absolute_difference_in_changes_between_members_as_percent_of_their_mean_size": 53.5}, "CCSD(T) against ωB97M-V": {"on_each_member's_sign": {"agree": 4, "disagree": 0, "too_close_to_tell": 1}, "on_each_pair's_order": {"agree": 9, "disagree": 0, "too_close_to_tell": 1}, "mean_difference": -0.02, "mean_absolute_difference_as_percent_of_the_mean_size": 16.3, "mean_absolute_difference_in_changes_between_members_as_percent_of_their_mean_size": 19.1}}}, {"quantity": "log₁₀ K of exchange, with no outer waters", "methods_and_checks": ["Single points in def2-TZVPD and SMD water, with any CCSD(T) in a local approximation (DLPNO) and near its basis limit, on B3LYP-D4's structures and vibrations of the lowest forms that a learned potential proposed, at 25 °C. Each species' form was chosen by ωB97M-V, allowing for outer waters, and so needn't be its lowest without them, or in another method. We found too few measured constants of this sort to check it. As a rough guide, this is the check of our binding constants. Against 553 binding constants that were measured, or follow from measured constants, ωB97M-V's values with no outer waters were 9.3 powers of ten off on average (185% of their mean size), with a mean error of +9.3.", {"for": ["acetate, as C₂H₄O₂", "fluoride, as HF", "glycinate, as C₂H₅NO₂", "oxalate, as C₂H₂O₄", "peroxide, as H₂O₂"], "about": "The local approximation can err more for a metal's oxo ions than for other species. On seven such reactions it was within 0.04 eV of canonical CCSD(T) for four, and off by 1.0, 2.2 and 2.3 powers of ten for the rest, the last being for HMnO₄'s pKa with no outer waters, which it puts at −2.0 against the canonical −4.3 (about 50% off)."}], "members": [{"member": "acetate, as C₂H₄O₂", "note": "[NbO(C₂H₃O₂)(OH)₂(H₂O)₂] + C₂H₄O₂ ⇌ [NbO(C₂H₃O₂)(C₂H₄O₂)(OH)₂(H₂O)] + H₂O.", "ωB97M-V": -1.3, "PBE0-D3(BJ)": -1.5, "r²SCAN-D4": -1.5, "LC-ωPBE-D3(BJ)": -1.5, "CCSD(T)": -1.9}, {"member": "catecholate, as C₆H₆O₂", "note": "[NbO(C₆H₅O₂)(OH)₂(H₂O)] + C₆H₆O₂ ⇌ [Nb(C₆H₄O₂)(C₆H₅O₂)(OH)₂(H₂O)] + H₂O.", "ωB97M-V": 1.1, "PBE0-D3(BJ)": 2.5, "r²SCAN-D4": 3.6, "LC-ωPBE-D3(BJ)": 0.8}, {"member": "fluoride, as HF", "note": "[NbOF(OH)₂(H₂O)₂] + HF ⇌ [NbOF₂(OH)(H₂O)₂] + H₂O.", "ωB97M-V": 8.2, "PBE0-D3(BJ)": 7.9, "r²SCAN-D4": 8.6, "LC-ωPBE-D3(BJ)": 8.6, "CCSD(T)": 8.0}, {"member": "glycinate, as C₂H₅NO₂", "note": "[NbO(C₂H₄NO₂)(OH)₂(H₂O)] + C₂H₅NO₂ ⇌ [NbO(C₂H₄NO₂)(C₂H₅NO₂)(OH)₂] + H₂O.", "ωB97M-V": 1.0, "PBE0-D3(BJ)": 1.5, "r²SCAN-D4": 1.4, "LC-ωPBE-D3(BJ)": 1.4, "CCSD(T)": 1.4}, {"member": "malonate, as C₃H₄O₄", "note": "[NbO(C₃H₂O₄)(OH)(H₂O)₂] + C₃H₄O₄ ⇌ [NbO(C₃H₂O₄)(C₃H₃O₄)(H₂O)₂] + H₂O.", "ωB97M-V": 1.0, "PBE0-D3(BJ)": 0.5, "r²SCAN-D4": 1.5, "LC-ωPBE-D3(BJ)": 0.6}, {"member": "oxalate, as C₂H₂O₄", "note": "[NbO(C₂O₄)(OH)(H₂O)₂] + C₂H₂O₄ ⇌ [NbO(C₂HO₄)(C₂O₄)(H₂O)₂] + H₂O.", "ωB97M-V": 0.4, "PBE0-D3(BJ)": -0.3, "r²SCAN-D4": 0.5, "LC-ωPBE-D3(BJ)": 0.2, "CCSD(T)": 0.9}, {"member": "peroxide, as H₂O₂", "note": "[NbO(O₂)(OH)(H₂O)₃] + H₂O₂ ⇌ [Nb(O₂)₂(OH)(H₂O)₃] + H₂O.", "ωB97M-V": 3.1, "PBE0-D3(BJ)": 2.9, "r²SCAN-D4": 5.1, "LC-ωPBE-D3(BJ)": 2.4, "CCSD(T)": 2.7}, {"member": "phosphate, as H₃PO₄", "note": "[NbO(H₂PO₄)(OH)₂(H₂O)₂] + H₃PO₄ ⇌ [NbO(H₂PO₄)₂(OH)(H₂O)₂] + H₂O.", "ωB97M-V": 6.1, "PBE0-D3(BJ)": 6.9, "r²SCAN-D4": 6.4, "LC-ωPBE-D3(BJ)": 7.3}, {"member": "silicate, as H₄SiO₄", "note": "[NbO(H₃SiO₄)(OH)₂(H₂O)₂] + H₄SiO₄ ⇌ [NbO(H₃SiO₄)₂(OH)(H₂O)₂] + H₂O.", "ωB97M-V": 1.9, "PBE0-D3(BJ)": 2.1, "r²SCAN-D4": 1.7, "LC-ωPBE-D3(BJ)": 2.5}], "agreement": {"margin": 0.5, "all methods": {"on_each_member's_sign": {"agree": 7, "disagree": 0, "too_close_to_tell": 2}, "on_each_pair's_order": {"agree": 26, "disagree": 2, "too_close_to_tell": 8}}, "PBE0-D3(BJ) against ωB97M-V": {"on_each_member's_sign": {"agree": 7, "disagree": 0, "too_close_to_tell": 2}, "on_each_pair's_order": {"agree": 31, "disagree": 0, "too_close_to_tell": 5}, "mean_difference": 0.111, "mean_absolute_difference_as_percent_of_the_mean_size": 19.9, "mean_absolute_difference_in_changes_between_members_as_percent_of_their_mean_size": 23.8}, "r²SCAN-D4 against ωB97M-V": {"on_each_member's_sign": {"agree": 8, "disagree": 0, "too_close_to_tell": 1}, "on_each_pair's_order": {"agree": 30, "disagree": 1, "too_close_to_tell": 5}, "mean_difference": 0.644, "mean_absolute_difference_as_percent_of_the_mean_size": 27.4, "mean_absolute_difference_in_changes_between_members_as_percent_of_their_mean_size": 30.4}, "LC-ωPBE-D3(BJ) against ωB97M-V": {"on_each_member's_sign": {"agree": 8, "disagree": 0, "too_close_to_tell": 1}, "on_each_pair's_order": {"agree": 31, "disagree": 0, "too_close_to_tell": 5}, "mean_difference": 0.0889, "mean_absolute_difference_as_percent_of_the_mean_size": 18.3, "mean_absolute_difference_in_changes_between_members_as_percent_of_their_mean_size": 20.9}, "CCSD(T) against ωB97M-V": {"on_each_member's_sign": {"agree": 4, "disagree": 0, "too_close_to_tell": 1}, "on_each_pair's_order": {"agree": 9, "disagree": 0, "too_close_to_tell": 1}, "mean_difference": -0.06, "mean_absolute_difference_as_percent_of_the_mean_size": 15.0, "mean_absolute_difference_in_changes_between_members_as_percent_of_their_mean_size": 13.8}}}, {"quantity": "the product's shortest bond from the centre to that ligand, in Å", "methods_and_checks": ["B3LYP-D4 in C-PCM water, with no outer waters. Each species' form was chosen by ωB97M-V, allowing for outer waters, and so needn't be its lowest without them, or in another method."], "members": [{"member": "acetate, as C₂H₄O₂", "note": "In [NbO(C₂H₃O₂)(C₂H₄O₂)(OH)₂(H₂O)].", "B3LYP-D4": 2.109}, {"member": "catecholate, as C₆H₆O₂", "note": "In [Nb(C₆H₄O₂)(C₆H₅O₂)(OH)₂(H₂O)].", "B3LYP-D4": 1.924}, {"member": "fluoride, as HF", "note": "In [NbOF₂(OH)(H₂O)₂].", "B3LYP-D4": 1.941}, {"member": "glycinate, as C₂H₅NO₂", "note": "In [NbO(C₂H₄NO₂)(C₂H₅NO₂)(OH)₂].", "B3LYP-D4": 2.098}, {"member": "malonate, as C₃H₄O₄", "note": "In [NbO(C₃H₂O₄)(C₃H₃O₄)(H₂O)₂].", "B3LYP-D4": 2.023}, {"member": "oxalate, as C₂H₂O₄", "note": "In [NbO(C₂HO₄)(C₂O₄)(H₂O)₂].", "B3LYP-D4": 2.079}, {"member": "peroxide, as H₂O₂", "note": "In [Nb(O₂)₂(OH)(H₂O)₃].", "B3LYP-D4": 1.968}, {"member": "phosphate, as H₃PO₄", "note": "In [NbO(H₂PO₄)₂(OH)(H₂O)₂].", "B3LYP-D4": 2.002}, {"member": "silicate, as H₄SiO₄", "note": "In [NbO(H₃SiO₄)₂(OH)(H₂O)₂].", "B3LYP-D4": 1.949}]}]}